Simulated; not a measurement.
{"formula": "Na3LiCrSbO6", "space_group": "C2", "property": "refractive index and optical absorption", "method": {"name": "r²SCAN+U by independent particles, moved to HSE06's gap, without excitons, local fields, phonons or spin–orbit coupling", "program": "dft", "known_error": "We have no test on magnets, and in our tests on 54 other crystals with direct gaps over 1.2 eV, it missed the refractive index measured below the gap by 3% on average."}, "notes": ["In a magnet one shift for all transitions is crude, and those within an ion's own shell, which colour many such crystals, are missing. If p, d or f levels of Sb form a band edge, spin–orbit coupling mixes them, which can brighten a weak or forbidden transition, though not one that parity forbids, and can shrink the spread between polarisations.", "The onsets share the error of HSE06's gap. In our tests on 44 magnetic insulators of 3d metals, HSE06 missed the measured gap, mostly an edge of absorption, by 0.7 eV on average, and was usually too wide.", "The remaining notes are on the crystal's structure and ground state.", "In our tests on oxides, the gap in r²SCAN with a U missed measured ones by 0.5 eV on average, and was about as often too wide as too narrow.", "r²SCAN+U can choose the wrong magnetic order, or give one to a crystal that really has none."], "structure": {"cell": {"a": 5.267, "b": 9.122, "c": 5.613, "beta": 108.19}, "sites": [["Na", "2a", 0, 0, 0], ["Na", "2a", 0, 0.3152, 0], ["Na", "2a", 0, 0.6654, 0], ["Li", "2b", 0, 0.1591, 0.5], ["Cr", "2b", 0, 0.8268, 0.5], ["Sb", "2b", 0, 0.4925, 0.5], ["O", "4c", 0.2123, 0.6581, 0.7031], ["O", "4c", 0.2443, 0.3385, 0.7043], ["O", "4c", 0.249, 0.982, 0.7045]], "relaxed_in": "r²SCAN+U (U = 1 eV on Cr)", "starting_structure": "a calculated one from the Open Quantum Materials Database"}, "values": {"refractive_index_at_long_wavelengths": 1.81, "electronic_permittivity": 3.29, "refractive_index_at_589_nm": 1.84, "refractive_index_at_589_nm_by_polarisation": {"perpendicular to the ab plane": 1.78, "at 5° from b": 1.87, "at 5° from a": 1.88}, "birefringence_at_long_wavelengths": 0.086, "birefringence_at_589_nm": 0.095, "abbe_number": 38, "onset_of_direct_absorption_at_1_per_μm_eV": 5.06, "onset_above_band_gap_eV": 0.6, "onset_of_direct_absorption_at_10_per_μm_eV": 6.19, "direct_absorption_at_589_nm_per_μm": 0, "efficiency_of_an_ideal_solar_cell_0.5_μm_thick_by_direct_absorption_percent": 0.0}, "ground_state": {"method": "r²SCAN+U", "program": "dft", "energy_above_hull_meV_per_atom": 0, "magnetic_order": "antiferromagnetic"}, "notes_on_the_results": {"notes": ["Every transition is moved up by 1.24 eV, which makes the least direct gap 4.50 eV, as in HSE06. The band gap in HSE06 is 4.46 eV, and without phonons nothing is absorbed between the two.", "The transition across r²SCAN+U's least direct gap is weak: its Kane energy 2|p|²/m is 0.01 eV, as a mean over polarisations. The first transition at that point whose mean Kane energy is 1 eV or more lies 1.27 eV higher.", "Direct absorption that is under 1 per μm, but can still matter in a thick piece, begins at the least direct gap of 4.50 eV.", "Some polarisation reaches 1 per μm at 5.00 eV, and at 5.16 eV all of them do, a spread of 0.16 eV. The first polarisation lies at 40° from a and the last at 17° from c, 88° apart.", "Up to 11 eV, the mean ε₂, smoothed by 0.1 eV, has peaks of 3.7 at 6.9 eV, 4.7 at 7.9 eV and 3.4 at 10.5 eV."]}, "run_times": {"this_property": ["HSE06 single point with band energies (24 atoms, 24 k-points, bands at 4 k-points, spin-polarised): 90 s on 16 vCPUs (Intel Xeon).", "r²SCAN+U single point with independent-particle optics (24 atoms, 144 k-points, 36-point k-mesh for the optics, 166 bands, k·p interpolation between the k-points, spin-polarised): 2.2 min on 16 vCPUs (Intel Xeon).", "r²SCAN+U single point with independent-particle optics (24 atoms, 144 k-points, 1 k-point for the optics, 45 empty bands, spin-polarised): 94 s on 16 vCPUs (Intel Xeon).", "Together these used 85 vCPU-minutes."]}}